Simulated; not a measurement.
{"formula": "BaYAgSeS2", "space_group": "Cmcm", "property": "spin–orbit splittings at the band edges", "method": {"name": "r²SCAN with spin–orbit coupling", "program": "dft", "known_error": "In our tests on 11 semiconductors with no atom heavier than tellurium, r²SCAN's split-off energies were typically 5% under the measured ones (in Carrier and Wei, arXiv:cond-mat/0403409), while its gaps are usually too narrow, and its spin splittings have had only one test against measurement (Sakano et al., arXiv:1205.3005)."}, "notes": ["The bands, and so the gap, were made self-consistent with spin–orbit coupling, with no atom moved.", "The crystal has an inversion, which with time reversal keeps every level twofold, so no band's spins are split.", "Coordinates of k are in the reciprocal axes of the conventional cell.", "The remaining notes are on the crystal's structure and ground state.", "r²SCAN+rVV10 puts Cu's and Ag's filled d levels too high, so such a compound's gap is typically 0.6 to 1.1 eV too narrow, and can close."], "values": {"r²SCAN_gap_without_the_coupling_eV": 1.84, "r²SCAN_gap_with_the_coupling_eV": 1.8, "valence_top_at": "Γ", "conduction_bottom_at": "zone-boundary point k = (0, 1, 0)", "valence_spin_splitting_meV": 0, "valence_spin_splitting_coefficient_α_eV_Å": 0, "conduction_spin_splitting_meV": 0, "conduction_spin_splitting_coefficient_α_eV_Å": 0}, "structure": {"cell": {"a": 4.138, "b": 13.875, "c": 10.542}, "sites": [["Ag", "4c", 0, 0.4679, 0.25], ["Ba", "4c", 0, 0.7575, 0.25], ["Y", "4a", 0, 0, 0], ["Se", "4c", 0, 0.0836, 0.25], ["S", "8f", 0, 0.3688, 0.0524]], "relaxed_in": "r²SCAN+rVV10", "starting_structure": "a calculated one from the Open Quantum Materials Database"}, "ground_state": {"method": "r²SCAN+rVV10", "program": "dft", "energy_above_hull_meV_per_atom": 40, "magnetic_order": "none"}, "notes_on_the_results": {"notes": ["Without the coupling, neither edge is a threefold level that lies clear of the other bands, so no split-off energy is given."]}, "run_times": {"this_property": ["r²SCAN single point, 2 runs (12 atoms): 11 s (48 k-points) and 17 s (144 k-points) on 4 vCPUs (AMD EPYC).", "r²SCAN single point with band energies, 2 runs (12 atoms, 48 k-points): 14 s (bands at 8 k-points) and 21 s (bands at 52 k-points) on 4 vCPUs (AMD EPYC).", "r²SCAN+SOC single point with band energies (12 atoms, 48 k-points, with a search for the band edges over many further k-points): 18 s on 16 vCPUs (AMD EPYC).", "Together these used 9.0 vCPU-minutes."]}}